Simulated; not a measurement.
{"film": "amorphous InGaZnO₄", "defect": "an oxygen vacancy", "method": "Plane-wave PAW DFT in our DFT code, at the one k-point (¼, ¼, ¼) and at the film's own fixed lattice. r²SCAN found the structures, with the middle of a smooth cutoff at 330 eV in the searches and then at 540 eV. HSE06, DD-PBE0 and HISS are single points at those structures, at 510 eV. DD-PBE0 has 1/ε∞ = 0.276 of exact exchange, by the film's calculated ε∞, and HISS is a double range-separated hybrid. An even number of electrons was relaxed without spin, and then tested for a lower magnetic state in r²SCAN, but in the hybrids only at saddles with a narrow gap. \"HSE06, relaxed\" is no single point, but has each structure converged again in HSE06. At each charge DFT relaxed starting structures about the site, and for a full shell that stayed there a learned potential proposed more. The lowest form at the site was taken, which needn't be the lowest in the cell. Where hops were searched, it then settled, step by step, into any lower minimum that it reaches with its electrons kept, either over less than 0.2 eV or, if that minimum is no hop away, by a way no higher than its lowest hop. Values are for the settled form unless they say otherwise. A vacancy lies at that O site of the perfect film which is left over when all O are matched to those by the least movement, so it can move while trapped electrons stay on some of the same metals. An ionised one often settles at another site, and its main level then includes that move. Annealing, which wasn't done, would let an ionised one find lower sites and the glass close up further about it, and so raise its levels. A formation energy has the Fermi level at the conduction edge, counts O from ½O₂ and H from ½H₂ at rest, and has Kumagai and Oba's correction for a charge's images. A level (q/q′) is the Fermi level at which those charges tie. Levels are counted from the same method's conduction edge in the perfect cell, with its atoms at rest, so a negative one is in the gap and a positive one in the band. A hop moves an O or H by over 1.5 Å to another site, or changes what an H is bonded to. It keeps any trapped electrons at every minimum and saddle on its way, and in r²SCAN has a barrier back of at least 0.15 eV. Its barrier is r²SCAN's highest saddle over the start, with no zero-point energy or correction for images. Where it has several, those within 0.1 eV of that one were tested too, and some lower ones, as where its prefactor is large. Its rate adds the waiting time over any of them that lengthens the wait by a quarter or more in some method. An untested one may still be the slowest. A rate is along that one way, and counts no time in any minimum but the start. A hop's end may fall further. A single hop may be undone, so these aren't the activation energies of diffusion. Rates are from harmonic transition-state theory with quantum modes and no thermal expansion, times Skodje and Truhlar's tunnelling factor for a parabolic barrier. A prefactor is one saddle's rate divided by exp(−barrier/kT), so it includes the zero-point energy, which the barrier leaves out. Every method's rate has r²SCAN's prefactor, in which any other mode within 15 cm⁻¹ of zero counts as 15. A site that has no such form, as one that traps nothing, has no value. A hop is a site's lowest of its sort in r²SCAN, even where the defect would sooner ionise. A site has no value where none of that sort was converged, and may have none where its search suggests a lower one, so those that have one needn't be typical. Nor has it one in a method in which the hop is shallow, with a filled level at its start or a counted saddle over the conduction edge or within 0.3 eV of it. Two sites of a cell that give the same values, as where they lead to one form, count once. Each quantity is over the sites that have it in all the methods shown, and a method that lacks over a fifth of its sites isn't shown. Sites are grouped by the metals about the vacant site, the hydroxyl's O or the hydride, and for a level about the O that was taken out.", "film's_making": "The film is modelled by 8 cubic, periodic and stoichiometric cells of 168 atoms, with no surface and no hydrogen of their own. A learned potential cooled each from a melt, at 10 K/ps from 1,900 to 700 K, at no pressure. r²SCAN relaxed the cells to zero pressure, though a cube keeps a shear stress of about 1 GPa, and aged them: it put a vacancy (neutral, and +2) or a proton at each O, or a hydride beside each metal atom, relaxed, undid that and relaxed again, and kept any form that was over 0.04 eV lower with no O–O or metal–metal bond. A wider search can still find lower ones. A sputtered or ALD film isn't made so, and its structure may differ.", "known_errors": {"levels": "At 34 sites r²SCAN's search was repeated with twice the effort and another seed. Of their 60 forms, 49 kept their energy within 0.05 eV. Seven came out lower, by up to 0.4 eV (about 30% of r²SCAN's gap), and four higher, by up to 0.75. Forms in five compositions were relaxed again in cells eight times as large, in r²SCAN at the lower cutoff and with no new search. Some bare vacancies then gave their electrons to the band, and fell by 0.4 to 1.5 eV (30% of r²SCAN's gap or more), so the small cell can hold forms that a film wouldn't. They were all three neutral ones whose filled level lay within 0.3 eV of the conduction edge, three of 13 from there to 0.7, and seven of nine at +1 within 0.6, but none of 13 deeper forms. With electrons kept at the defect, 39 levels moved by 0.05 eV (root mean square; 4% of that gap), and 81 formation energies by 0.06, but 20 others, in which more than five atoms move over 0.5 Å, by 0.18 (15%). At the same structures, 16 r²SCAN levels differed in VASP by 0.04 eV, and 40 formation energies by 0.07 (root mean squares; 3 and 5% of the gap). From each method's conduction edge, 29 levels lay on average 0.57 eV higher in r²SCAN than in the RPA with G₀W₀'s edge, and 0.40 higher in HSE06 (19 and 14% of G₀W₀'s gap). DD-PBE0's and HISS's differed from the RPA's by 2 and 5% of it (root mean squares), though their gaps are 17% wider. Where the ionised vacancy barely stays at its site, how far it settles depends on the search. ", "hops": "At 34 sites r²SCAN's search was repeated with twice the effort and another seed. Of their 50 lowest barriers, 37 stayed within 0.05 eV. The rest moved by a median of 24%, and three several-fold, mostly as the defect began in another form. At the full cutoff and with opposite finite differences, 12 hops' r²SCAN prefactors moved by 0.08 of a decade (root mean square; 20%), but the harmonic approximation itself wasn't tested. Converged again in cells eight times as large, in r²SCAN at the lower cutoff, 61 barriers moved by 0.10 eV (root mean square; 12% of their mean), and most where the defect rearranges the film widely. Nine more had saddles whose filled level lay over r²SCAN's conduction edge or within 0.3 eV of it, and at least four of those ionised. Even with their electrons kept at the defect, the nine fell by 25% on average (17% in HSE06 at those structures), and two by over 75%. At the same structures, 31 r²SCAN barriers differed in VASP by 0.05 eV (root mean square; 6%). Against the RPA at the same structures, 36 barriers of defects with H were on average 12% lower in r²SCAN, and 7 to 8% in HSE06 and DD-PBE0, while HISS's scattered by 12%. For 24 of bare vacancies, the root mean square difference was 5% in HSE06 and DD-PBE0, 10% in r²SCAN and 14% in HISS. "}, "lab_check": {"levels": "We found no measured thermodynamic level or formation energy of this defect in an amorphous film, so those and their trends with composition are unchecked. In crystalline ZnO, each method makes the vacancy deep, with no stable +1 charge, as is observed. Its filled level's depth there was 32% (1.0 eV) less than its absorption peak's energy in HSE06, which misses our bar of 0.8 eV, and 9 to 11% less in DD-PBE0 and HISS. With no bar set, 53 neutral vacancies' filled levels in amorphous InGaZnO₄ were compared with the mean optical depths of states in two sorts of transistor, which were put down to vacancies only by comparison with DFT. On average HSE06's were 17 and 31% too shallow, DD-PBE0's 36 and 13% too deep, and HISS's within 15%. HSE06's gap of amorphous InGaZnO₄ is 21% under measured ones, and DD-PBE0's and HISS's are 8 to 9% over.", "hops": "We found no measured barrier or rate that is known to be this defect's, so these values are unchecked. Models of films' anneals and transistors' drift that were built on like calculations have missed their tests against measurements."}, "density_g/cm³": 5.84, "sites": "64 in 8 cells, each chosen at random, apart from its cell's others", "of_which_are_in_a_lower_form_of_their_cell,_to_which_the_defect_led,_and_needn't_be_typical": 6, "mean_gap_eV": {"r²SCAN": 1.36, "HSE06": 2.48, "DD-PBE0": 3.43, "HISS": 3.39, "HSE06, relaxed": 2.53}, "sites_that_trap_no_further_electrons_in_r²SCAN,_which_alone_searched_them": 0, "other_sites_by_their_stable_charge_at_the_conduction_edge,_before_any_hop": {"r²SCAN": {"+2": 55, "0": 9}, "HSE06": {"+2": 42, "0": 22}, "DD-PBE0": {"0": 47, "+2": 17}, "HISS": {"0": 38, "+2": 26}, "HSE06, relaxed": {"+2": 40, "0": 24}}, "sites_whose_lowest_way_out_found_in_r²SCAN_is_to_ionise,_by_charge": {"0": 57}, "the level (+2/0) from the conduction edge, in eV": {"sites": 64, "mean": {"r²SCAN": 0.36, "HSE06": 0.16, "DD-PBE0": -0.23, "HISS": -0.13, "HSE06, relaxed": 0.13}, "standard_deviation": {"r²SCAN": 0.32, "HSE06": 0.33, "DD-PBE0": 0.34, "HISS": 0.36, "HSE06, relaxed": 0.34}, "least": {"r²SCAN": -0.5, "HSE06": -0.71, "DD-PBE0": -1.09, "HISS": -1.0, "HSE06, relaxed": -0.74}, "most": {"r²SCAN": 1.09, "HSE06": 0.85, "DD-PBE0": 0.46, "HISS": 0.56, "HSE06, relaxed": 0.82}, "HSE06's_mean_by_the_metals": {"Ga2Zn": "0.33 at 7 sites", "GaZn2": "0.37 at 3 sites", "In2Ga": "-0.03 at 3 sites", "In2GaZn": "0.08 at 5 sites", "In2Zn": "-0.16 at 3 sites", "In3Ga": "0.04 at 6 sites", "In3Zn": "-0.04 at 5 sites", "InGaZn": "0.13 at 8 sites", "InGaZn2": "0.47 at 6 sites", "InZn3": "0.14 at 5 sites"}, "note": "At 6 of those 64 sites it rests on a form that is shallow in r²SCAN, with a filled level over the conduction edge or within 0.3 eV of it, and half or more of such forms ionised in a larger cell."}, "the level (+2/0) from the conduction edge once each charge has made the most downhill of its lowest few hops, if any, in eV": {"sites": 60, "mean": {"r²SCAN": 0.47, "HSE06": 0.27, "DD-PBE0": -0.13, "HISS": -0.04, "HSE06, relaxed": 0.24}, "standard_deviation": {"r²SCAN": 0.33, "HSE06": 0.34, "DD-PBE0": 0.34, "HISS": 0.37, "HSE06, relaxed": 0.34}, "least": {"r²SCAN": -0.3, "HSE06": -0.53, "DD-PBE0": -0.93, "HISS": -0.9, "HSE06, relaxed": -0.56}, "most": {"r²SCAN": 1.11, "HSE06": 0.91, "DD-PBE0": 0.52, "HISS": 0.62, "HSE06, relaxed": 0.86}, "HSE06's_mean_by_the_metals": {"Ga2Zn": "0.31 at 6 sites", "GaZn2": "0.37 at 3 sites", "In2Ga": "0.17 at 3 sites", "In2GaZn": "0.29 at 5 sites", "In2Zn": "-0.13 at 3 sites", "In3Ga": "0.40 at 5 sites", "In3Zn": "0.15 at 5 sites", "InGaZn": "0.21 at 7 sites", "InGaZn2": "0.39 at 6 sites", "InZn3": "0.22 at 5 sites"}, "note": "At 4 of those 60 sites it rests on a form that is shallow in r²SCAN, with a filled level over the conduction edge or within 0.3 eV of it, and half or more of such forms ionised in a larger cell."}, "the level (+2/0) from the conduction edge with both charges at the chosen site, before any settling elsewhere, in eV": {"sites": 61, "mean": {"r²SCAN": 0.19, "HSE06": -0.01, "DD-PBE0": -0.4, "HISS": -0.31, "HSE06, relaxed": -0.04}, "standard_deviation": {"r²SCAN": 0.32, "HSE06": 0.34, "DD-PBE0": 0.34, "HISS": 0.37, "HSE06, relaxed": 0.33}, "least": {"r²SCAN": -0.67, "HSE06": -0.88, "DD-PBE0": -1.28, "HISS": -1.24, "HSE06, relaxed": -0.88}, "most": {"r²SCAN": 0.83, "HSE06": 0.57, "DD-PBE0": 0.18, "HISS": 0.35, "HSE06, relaxed": 0.54}, "HSE06's_mean_by_the_metals": {"Ga2Zn": "0.24 at 6 sites", "GaZn2": "0.25 at 3 sites", "In2GaZn": "-0.20 at 5 sites", "In2Zn": "-0.20 at 3 sites", "In3Ga": "-0.04 at 6 sites", "In3Zn": "-0.31 at 5 sites", "InGaZn": "0.05 at 8 sites", "InGaZn2": "0.30 at 5 sites", "InZn3": "0.07 at 5 sites"}, "note": "At 6 of those 61 sites it rests on a form that is shallow in r²SCAN, with a filled level over the conduction edge or within 0.3 eV of it, and half or more of such forms ionised in a larger cell."}, "the formation energy at charge +2, in eV": {"sites": 64, "mean": {"r²SCAN": 2.97, "HSE06": 3.18, "DD-PBE0": 4.03, "HISS": 4.21, "HSE06, relaxed": 3.24}, "standard_deviation": {"r²SCAN": 0.6, "HSE06": 0.61, "DD-PBE0": 0.62, "HISS": 0.66, "HSE06, relaxed": 0.61}, "least": {"r²SCAN": 1.96, "HSE06": 2.12, "DD-PBE0": 2.94, "HISS": 2.92, "HSE06, relaxed": 2.19}, "most": {"r²SCAN": 4.43, "HSE06": 4.68, "DD-PBE0": 5.49, "HISS": 5.57, "HSE06, relaxed": 4.73}, "HSE06's_mean_by_the_metals": {"Ga2Zn": "2.96 at 8 sites", "GaZn2": "3.28 at 4 sites", "In2Ga": "3.52 at 4 sites", "In2GaZn": "3.84 at 4 sites", "In2Zn": "2.83 at 4 sites", "In2Zn2": "2.96 at 4 sites", "In3Ga": "3.84 at 4 sites", "In3Zn": "3.36 at 4 sites", "InGa2Zn": "3.41 at 3 sites", "InGaZn": "3.19 at 8 sites", "InGaZn2": "2.91 at 3 sites", "InZn3": "2.91 at 3 sites"}}, "the formation energy at charge 0, in eV": {"sites": 64, "mean": {"r²SCAN": 3.7, "HSE06": 3.5, "DD-PBE0": 3.57, "HISS": 3.94, "HSE06, relaxed": 3.5}, "standard_deviation": {"r²SCAN": 0.45, "HSE06": 0.47, "DD-PBE0": 0.48, "HISS": 0.51, "HSE06, relaxed": 0.47}, "least": {"r²SCAN": 1.63, "HSE06": 1.5, "DD-PBE0": 1.55, "HISS": 1.92, "HSE06, relaxed": 1.51}, "most": {"r²SCAN": 4.62, "HSE06": 4.47, "DD-PBE0": 4.56, "HISS": 4.97, "HSE06, relaxed": 4.45}, "HSE06's_mean_by_the_metals": {"Ga2Zn": "3.65 at 7 sites", "GaZn2": "3.48 at 3 sites", "In2Ga": "3.45 at 3 sites", "In2GaZn": "3.34 at 5 sites", "In2Zn": "2.62 at 3 sites", "In3Ga": "3.47 at 6 sites", "In3Zn": "3.32 at 5 sites", "InGaZn": "3.61 at 8 sites", "InGaZn2": "3.73 at 6 sites", "InZn3": "3.37 at 5 sites"}, "note": "At 6 of those 64 sites it rests on a form that is shallow in r²SCAN, with a filled level over the conduction edge or within 0.3 eV of it, and half or more of such forms ionised in a larger cell."}, "the trapped electrons' Kohn–Sham level, where it's the highest filled one, at charge 0, from the conduction edge, in eV": {"sites": 62, "mean": {"r²SCAN": -0.68, "HSE06": -1.27, "DD-PBE0": -2.11, "HISS": -1.77, "HSE06, relaxed": -1.36}, "standard_deviation": {"r²SCAN": 0.3, "HSE06": 0.39, "DD-PBE0": 0.42, "HISS": 0.48, "HSE06, relaxed": 0.33}, "least": {"r²SCAN": -1.3, "HSE06": -2.06, "DD-PBE0": -2.95, "HISS": -2.73, "HSE06, relaxed": -2.08}, "most": {"r²SCAN": -0.04, "HSE06": -0.38, "DD-PBE0": -1.13, "HISS": -0.65, "HSE06, relaxed": -0.67}, "HSE06's_mean_by_the_metals": {"Ga2Zn": "-1.31 at 6 sites", "GaZn2": "-1.22 at 3 sites", "In2Ga": "-1.48 at 3 sites", "In2GaZn": "-1.09 at 5 sites", "In2Zn": "-1.38 at 3 sites", "In3Ga": "-0.99 at 6 sites", "In3Zn": "-1.51 at 5 sites", "InGaZn": "-1.33 at 8 sites", "InGaZn2": "-1.28 at 5 sites", "InZn3": "-1.05 at 5 sites"}, "note": "It leaves out any site whose level is buried in the valence band in one of these methods, and so may be too shallow. At 6 of those 62 sites it rests on a form that is shallow in r²SCAN, with a filled level over the conduction edge or within 0.3 eV of it, and half or more of such forms ionised in a larger cell."}, "the barrier of the lowest hop found at charge +2 (the vacancy moves), in eV": {"sites": 58, "mean": {"r²SCAN": 0.58, "HSE06": 0.61, "DD-PBE0": 0.63, "HISS": 0.67, "HSE06, relaxed": 0.61}, "standard_deviation": {"r²SCAN": 0.25, "HSE06": 0.27, "DD-PBE0": 0.28, "HISS": 0.34, "HSE06, relaxed": 0.27}, "least": {"r²SCAN": 0.18, "HSE06": 0.16, "DD-PBE0": 0.14, "HISS": 0.05, "HSE06, relaxed": 0.18}, "most": {"r²SCAN": 1.21, "HSE06": 1.37, "DD-PBE0": 1.4, "HISS": 1.62, "HSE06, relaxed": 1.41}, "HSE06's_mean_by_the_metals": {"Ga2Zn": "0.81 at 7 sites", "GaZn2": "1.00 at 4 sites", "In2Ga": "0.53 at 4 sites", "In2GaZn": "0.42 at 4 sites", "In2Zn": "0.68 at 4 sites", "In2Zn2": "0.73 at 4 sites", "In3Ga": "0.34 at 4 sites", "In3Zn": "0.53 at 4 sites", "InGa2Zn": "0.69 at 3 sites", "InGaZn": "0.60 at 6 sites", "InZn3": "0.75 at 3 sites"}}, "log10 of the rate per second of the lowest hop found at charge +2 (the vacancy moves), at 100 °C": {"sites": 58, "mean": {"r²SCAN": 5.3, "HSE06": 4.8, "DD-PBE0": 4.7, "HISS": 3.9, "HSE06, relaxed": 4.8}, "standard_deviation": {"r²SCAN": 3.1, "HSE06": 3.3, "DD-PBE0": 3.4, "HISS": 4.0, "HSE06, relaxed": 3.3}, "note": "At 1 of the 64 sites the hop is too fast for the theory in some method, and the mean takes its formula's rate all the same, up to kT/h."}, "log10 of the rate per second of the lowest hop found at charge +2 (the vacancy moves), at 250 °C": {"sites": 58, "mean": {"r²SCAN": 7.5, "HSE06": 7.2, "DD-PBE0": 7.1, "HISS": 6.5, "HSE06, relaxed": 7.2}, "standard_deviation": {"r²SCAN": 2.2, "HSE06": 2.3, "DD-PBE0": 2.3, "HISS": 2.7, "HSE06, relaxed": 2.3}, "note": "At 1 of the 64 sites the hop is too fast for the theory in some method, and the mean takes its formula's rate all the same, up to kT/h."}, "log10 of the rate per second of the lowest hop found at charge +2 (the vacancy moves), at 400 °C": {"sites": 58, "mean": {"r²SCAN": 8.7, "HSE06": 8.5, "DD-PBE0": 8.4, "HISS": 8.0, "HSE06, relaxed": 8.5}, "standard_deviation": {"r²SCAN": 1.7, "HSE06": 1.8, "DD-PBE0": 1.8, "HISS": 2.1, "HSE06, relaxed": 1.8}, "note": "At 1 of the 64 sites the hop is too fast for the theory in some method, and the mean takes its formula's rate all the same, up to kT/h."}, "the barrier of the lowest hop found at charge 0 (the vacancy moves), in eV": {"sites": 44, "mean": {"DD-PBE0": 1.75}, "standard_deviation": {"DD-PBE0": 0.66}, "least": {"DD-PBE0": 0.29}, "most": {"DD-PBE0": 3.25}, "note": "In r²SCAN the defect would probably ionise first at 38 of them, and the hop is shallow at 34 of them, where a larger cell would probably lower its barrier."}, "log10 of the rate per second of the lowest hop found at charge 0 (the vacancy moves), at 100 °C": {"sites": 44, "mean": {"DD-PBE0": -9.8}, "standard_deviation": {"DD-PBE0": 8.3}}, "log10 of the rate per second of the lowest hop found at charge 0 (the vacancy moves), at 250 °C": {"sites": 44, "mean": {"DD-PBE0": -3.0}, "standard_deviation": {"DD-PBE0": 5.8}}, "log10 of the rate per second of the lowest hop found at charge 0 (the vacancy moves), at 400 °C": {"sites": 44, "mean": {"DD-PBE0": 0.7}, "standard_deviation": {"DD-PBE0": 4.4}}}